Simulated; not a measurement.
{"material": "amorphous AlNbO₄ on monolayer WSe₂", "family": "amorphous insulators on monolayer channels", "design": {"channel": "WSe2", "host": "Nb", "guest": "Al", "share": 0.5, "nitrogen": 0}, "what": "one periodic stack of amorphous AlNbO₄ and monolayer WSe₂, with two interfaces", "formula": "Al21Nb21W12H8O88Se24", "method": "A stack is periodic, with one perfect trigonal prismatic sheet of 12 formula units between the two faces of a film of the insulator. The film was melted and quenched alone by the learned potential PET-MAD, with every mass set to 25 u, and four hydrogens on each face, which extra anions balance (two H₂O in an oxide). Restraints kept it within 21 Å, the anions apart, and each hydrogen on an anion near its face. That potential, with D3's dispersion, laid the sheet on the film and set the stack's height. Then r²SCAN+rVV10 relaxed its atoms for up to about eight steps at Γ, and r²SCAN at one other k-point lined up the sheet and the film's middle by the potentials at their atoms. The insulator's edges are medians over 6 cells of the glass alone, which PET-MAD quenched and r²SCAN relaxed. They are from PBE0 with 1/ε∞ of exact exchange, in one snapshot of PET-MAD's zero-point and 300 K vibrations. The sheet is cut from the 2H crystal, as r²SCAN+rVV10 relaxes that. Its edges are the free sheet's in HSE06, each moved as spin–orbit coupling moves r²SCAN's. The code is our DFT code, but for the crystal, the spin–orbit shifts and the glass's ε∞, which are VASP's.", "check_against_measurements": {"summary": "This method failed its check, against 20 barriers for holes by photoemission on MoS₂ and WS₂ of one or more layers. A change of insulator was 1.31 eV off (root mean square), where 0.5 was allowed and predicting no change gives 1.28. The values were 1.0 eV off, and the worst, one each of TiO₂ and ZnO, 2.5 eV. Three changes of channel on silica were 0.95 eV off, against 0.57. Six conduction edges by internal photoemission were from 0.4 eV too low to 1.4 eV too high. These figures are from before hydrogen was tethered to the anions in the melt. The channel's gap, which the barrier for electrons subtracts, is unchecked, as are the density, the permittivity and the bonds.", "properties": {}}, "caveats": ["The barriers rest on the dipoles of the film's faces, which the potential and the assumed amount of hydrogen set, and the standard errors leave that out. The potential feels no long-range field, and nothing keeps a film unpolarised. So a stack's barriers are for the film's middle, between faces whose own can differ by 2 eV. An insulator that is grown on a sheet may meet it quite differently, and its screening of the sheet's gap isn't included.", "A stack has a gap if r²SCAN gives it over 0.3 eV at its one k-point. The others are averaged in, and the mean is unsound if they are the majority.", "By our own rule, a cell is partly crystallised if its cations' strongest Bragg peak is over half a perfect crystal's. Glassy ones have 0.15 to 0.4 of it, and some lie between.", "The hybrid's gaps of these glasses can miss those of real films by about 2 eV either way. Silica's is 9.9 eV against a measured 8.9 (Afanas'ev and Stesmans, 2000).", "The quick quench leaves defects in some films, such as molecules of water, or silicon with under four anions."], "this_stack": {"electron_barrier_ev": -0.799, "hole_barrier_ev": 4.904, "r2scan_gap_at_one_k_point_ev": 0.183}, "mean_of_all_stacks": {"electron_barrier_ev": 0.143, "hole_barrier_ev": 3.961, "percent_with_a_gap": 93.75}, "partly_crystallised": false, "strongest_bragg_peak_of_the_cations": 0.207, "closest_pair_across_without_hydrogen": {"atoms": "Se–O", "angstrom": 2.97}, "hydrogens_on_no_anion": 0, "oxygens_with_two_or_more_hydrogens": 1, "quench_ps": 14.7, "structure_from_learned_potential": {"lattice_angstrom": [[11.424, 0.0, 0.0], [-5.712, 9.894, 0.0], [0.0, 0.0, 25.291]], "sites_fractional": [["W", 0.1619, 0.6776, 0.0683], ["Se", 0.8289, 0.3452, 0.0029], ["Se", 0.8273, 0.3435, 0.1339], ["W", 0.3279, 0.0101, 0.0672], ["Se", 0.9949, 0.6776, 0.0029], ["Se", 0.9955, 0.6785, 0.134], ["W", 0.162, 0.1785, 0.0674], ["Se", 0.8283, 0.844, 0.0021], ["Se", 0.8275, 0.8436, 0.1337], ["W", 0.329, 0.5106, 0.0681], ["Se", 0.9953, 0.1775, 0.0025], ["Se", 0.9952, 0.1769, 0.1337], ["W", 0.4948, 0.8433, 0.0676], ["Se", 0.1615, 0.5095, 0.0031], ["Se", 0.1617, 0.5104, 0.134], ["W", 0.4943, 0.3432, 0.0673], ["Se", 0.161, 0.0107, 0.0017], ["Se", 0.1617, 0.0124, 0.1322], ["W", 0.6613, 0.6772, 0.0678], ["Se", 0.3287, 0.3446, 0.0017], ["Se", 0.3289, 0.3438, 0.1337], ["W", 0.8285, 0.0106, 0.0678], ["Se", 0.4951, 0.6768, 0.0019], ["Se", 0.4953, 0.6773, 0.1338], ["W", 0.6617, 0.1773, 0.0677], ["Se", 0.3276, 0.8427, 0.0017], ["Se", 0.3288, 0.8446, 0.1333], ["W", 0.8285, 0.511, 0.0683], ["Se", 0.4952, 0.1769, 0.0016], ["Se", 0.4937, 0.176, 0.1329], ["W", 0.9945, 0.8444, 0.0679], ["Se", 0.6624, 0.5106, 0.0021], ["Se", 0.6602, 0.5095, 0.1328], ["W", 0.9944, 0.3433, 0.0683], ["Se", 0.6621, 0.0108, 0.0021], ["Se", 0.6613, 0.0104, 0.1333], ["O", 0.1426, 0.532, 0.7416], ["Al", 0.4683, 0.7155, 0.6602], ["O", 0.4266, 0.5941, 0.7095], ["O", 0.1923, 0.3896, 0.6611], ["Al", 0.6909, 0.6833, 0.3054], ["O", 0.2514, 0.6784, 0.8168], ["Nb", 0.7942, 0.8344, 0.6776], ["O", 0.0047, 0.47, 0.4777], ["O", 0.7977, 0.6668, 0.3512], ["O", 0.7199, 0.0948, 0.6204], ["O", 0.2189, 0.8353, 0.5631], ["O", 0.0292, 0.6374, 0.3938], ["O", 0.3649, 0.357, 0.6254], ["O", 0.7629, 0.687, 0.7187], ["Al", 0.5996, 0.2876, 0.3085], ["Al", 0.7243, 0.9555, 0.4547], ["Al", 0.9788, 0.9265, 0.4831], ["O", 0.0454, 0.3354, 0.5702], ["Nb", 0.4487, 0.28, 0.7742], ["O", 0.8724, 0.3299, 0.8031], ["O", 0.0277, 0.0083, 0.2703], ["O", 0.7814, 0.3401, 0.5893], ["O", 0.1324, 0.0814, 0.4691], ["O", 0.1109, 0.3166, 0.4402], ["O", 0.5808, 0.3316, 0.2447], ["Al", 0.3555, 0.4233, 0.6913], ["Al", 0.7901, 0.4155, 0.7816], ["O", 0.656, 0.3016, 0.45], ["O", 0.5484, 0.136, 0.3452], ["O", 0.8794, 0.3058, 0.3972], ["Al", 0.3614, 0.3089, 0.3261], ["O", 0.6683, 0.1295, 0.7256], ["Nb", 0.9581, 0.4266, 0.5513], ["O", 0.2281, 0.988, 0.6547], ["Nb", 0.2571, 0.6911, 0.5824], ["O", 0.9062, 0.7583, 0.4552], ["Nb", 0.6424, 0.9739, 0.7588], ["O", 0.958, 0.8996, 0.6473], ["O", 0.7737, 0.335, 0.3049], ["Nb", 0.0556, 0.4929, 0.4065], ["Al", 0.6979, 0.0901, 0.5527], ["O", 0.8684, 0.1518, 0.266], ["O", 0.0587, 0.4315, 0.329], ["O", 0.8544, 0.2044, 0.9091], ["O", 0.2943, 0.0826, 0.5467], ["Al", 0.2896, 0.199, 0.4997], ["Nb", 0.5296, 0.3586, 0.6139], ["O", 0.5582, 0.1156, 0.5387], ["Al", 0.7456, 0.2182, 0.4402], ["O", 0.9298, 0.1206, 0.3558], ["Nb", 0.1226, 0.988, 0.5987], ["O", 0.5287, 0.3583, 0.354], ["O", 0.8129, 0.4993, 0.5178], ["O", 0.0512, 0.5804, 0.8948], ["O", 0.4929, 0.84, 0.709], ["O", 0.4269, 0.6382, 0.5947], ["O", 0.1207, 0.0147, 0.7552], ["Nb", 0.5755, 0.743, 0.5478], ["O", 0.6422, 0.5388, 0.4444], ["O", 0.4003, 0.2345, 0.4502], ["O", 0.4344, 0.8436, 0.5506], ["O", 0.7445, 0.0448, 0.8182], ["O", 0.2953, 0.7028, 0.6548], ["O", 0.5503, 0.644, 0.3473], ["O", 0.3526, 0.4244, 0.2861], ["O", 0.0422, 0.2369, 0.7534], ["O", 0.5201, 0.4161, 0.712], ["O", 0.0606, 0.5837, 0.5903], ["O", 0.2704, 0.338, 0.5263], ["Nb", 0.065, 0.5297, 0.8241], ["Nb", 0.4322, 0.9779, 0.3782], ["O", 0.3998, 0.1169, 0.7444], ["O", 0.1185, 0.1436, 0.5983], ["O", 0.7659, 0.4192, 0.7125], ["Al", 0.7755, 0.6172, 0.4929], ["O", 0.5593, 0.2311, 0.6461], ["Nb", 0.0676, 0.148, 0.4077], ["Nb", 0.9651, 0.7625, 0.3783], ["Nb", 0.1405, 0.1667, 0.789], ["O", 0.8946, 0.0087, 0.457], ["Nb", 0.7409, 0.2419, 0.662], ["O", 0.7873, 0.9591, 0.7212], ["Al", 0.1906, 0.3215, 0.5957], ["O", 0.6924, 0.6212, 0.2452], ["O", 0.3921, 0.4629, 0.4226], ["O", 0.332, 0.1675, 0.2878], ["O", 0.0393, 0.7795, 0.3044], ["Nb", 0.2774, 0.4709, 0.4723], ["Nb", 0.9147, 0.2104, 0.8461], ["O", 0.2387, 0.5679, 0.5275], ["O", 0.4774, 0.6438, 0.4883], ["O", 0.4589, 0.8932, 0.7944], ["O", 0.2954, 0.311, 0.7453], ["Al", 0.0734, 0.3717, 0.7092], ["Nb", 0.1834, 0.9894, 0.2845], ["Nb", 0.8939, 0.2776, 0.3195], ["O", 0.6456, 0.8054, 0.4192], ["O", 0.602, 0.7579, 0.7874], ["O", 0.3152, 0.2188, 0.8276], ["Al", 0.6956, 0.5198, 0.6979], ["O", 0.2242, 0.8255, 0.7358], ["O", 0.0283, 0.9457, 0.3797], ["Nb", 0.302, 0.7243, 0.745], ["O", 0.7398, 0.8659, 0.3073], ["Nb", 0.3789, 0.9721, 0.5254], ["O", 0.7972, 0.2288, 0.5081], ["O", 0.6225, 0.3608, 0.8039], ["O", 0.6455, 0.794, 0.6319], ["O", 0.2208, 0.9295, 0.2284], ["O", 0.5436, 0.3442, 0.5426], ["O", 0.0225, 0.1173, 0.8469], ["O", 0.2381, 0.5784, 0.4199], ["O", 0.9328, 0.5702, 0.8004], ["O", 0.6842, 0.939, 0.5244], ["Al", 0.5482, 0.3604, 0.425], ["Al", 0.2403, 0.9836, 0.7225], ["Al", 0.6019, 0.8187, 0.3528], ["O", 0.6574, 0.0471, 0.425], ["O", 0.2742, 0.941, 0.3478], ["O", 0.2162, 0.2211, 0.3674], ["Al", 0.6821, 0.3231, 0.5225], ["O", 0.7061, 0.6978, 0.5348], ["O", 0.089, 0.3856, 0.8481], ["Al", 0.5516, 0.6193, 0.4212], ["O", 0.6746, 0.527, 0.6291], ["O", 0.9205, 0.3209, 0.6769], ["O", 0.368, 0.9434, 0.4535], ["O", 0.9991, 0.883, 0.546], ["O", 0.4753, 0.857, 0.3476], ["Al", 0.8943, 0.0236, 0.2942], ["H", 0.4878, 0.2933, 0.2344], ["H", 0.9865, 0.7218, 0.2756], ["H", 0.3838, 0.5128, 0.3005], ["H", 0.652, 0.5237, 0.2417], ["H", 0.4432, 0.8834, 0.832], ["H", 0.0937, 0.5548, 0.922], ["H", 0.5432, 0.6856, 0.7623], ["H", 0.6789, 0.7462, 0.7937]]}, "structure_after_r2scan": {"lattice_angstrom": [[11.424, 0.0, 0.0], [-5.712, 9.894, 0.0], [0.0, 0.0, 25.291]], "sites_fractional": [["W", 0.1555, 0.6849, 0.0706], ["Se", 0.8223, 0.3519, 0.0046], ["Se", 0.8217, 0.3507, 0.1372], ["W", 0.3219, 0.0166, 0.07], ["Se", 0.9883, 0.6847, 0.0048], ["Se", 0.9892, 0.6851, 0.1371], ["W", 0.1565, 0.1854, 0.0702], ["Se", 0.8229, 0.8517, 0.0041], ["Se", 0.822, 0.8512, 0.1366], ["W", 0.3238, 0.5176, 0.0704], ["Se", 0.9902, 0.1847, 0.0047], ["Se", 0.9897, 0.184, 0.1366], ["W", 0.4892, 0.8506, 0.07], ["Se", 0.1555, 0.5167, 0.0055], ["Se", 0.1559, 0.5174, 0.1364], ["W", 0.4883, 0.35, 0.0698], ["Se", 0.1551, 0.0175, 0.0041], ["Se", 0.1557, 0.0188, 0.1356], ["W", 0.656, 0.6851, 0.07], ["Se", 0.3226, 0.3512, 0.0038], ["Se", 0.3232, 0.3511, 0.1366], ["W", 0.823, 0.018, 0.0703], ["Se", 0.4893, 0.6842, 0.0039], ["Se", 0.4898, 0.6847, 0.1364], ["W", 0.656, 0.1848, 0.0704], ["Se", 0.3219, 0.85, 0.0039], ["Se", 0.3234, 0.8507, 0.136], ["W", 0.8226, 0.5177, 0.0709], ["Se", 0.4891, 0.1834, 0.004], ["Se", 0.4875, 0.1828, 0.136], ["W", 0.9884, 0.8511, 0.0706], ["Se", 0.6565, 0.5176, 0.0042], ["Se", 0.6539, 0.5172, 0.1352], ["W", 0.9875, 0.3498, 0.0708], ["Se", 0.6562, 0.0182, 0.0043], ["Se", 0.6558, 0.0176, 0.1363], ["O", 0.1406, 0.5281, 0.7402], ["Al", 0.4621, 0.7078, 0.6596], ["O", 0.4296, 0.5867, 0.7076], ["O", 0.1926, 0.386, 0.6599], ["Al", 0.7127, 0.6888, 0.3014], ["O", 0.2489, 0.6754, 0.8159], ["Nb", 0.7896, 0.8288, 0.6764], ["O", 0.0015, 0.4608, 0.4754], ["O", 0.7975, 0.6636, 0.3552], ["O", 0.7203, 0.0883, 0.6194], ["O", 0.2212, 0.8375, 0.5641], ["O", 0.0228, 0.6262, 0.3937], ["O", 0.3631, 0.3517, 0.6234], ["O", 0.7613, 0.6809, 0.7163], ["Al", 0.5708, 0.2704, 0.3052], ["Al", 0.723, 0.9454, 0.4526], ["Al", 0.9906, 0.9263, 0.4727], ["O", 0.0511, 0.3405, 0.5683], ["Nb", 0.4435, 0.2721, 0.7724], ["O", 0.8683, 0.3227, 0.8027], ["O", 0.0566, 0.0279, 0.2761], ["O", 0.7827, 0.3345, 0.5883], ["O", 0.1338, 0.1027, 0.4728], ["O", 0.1183, 0.3267, 0.4342], ["O", 0.604, 0.3663, 0.2473], ["Al", 0.355, 0.4164, 0.6896], ["Al", 0.7873, 0.4083, 0.7805], ["O", 0.6587, 0.2954, 0.4517], ["O", 0.5412, 0.1364, 0.3539], ["O", 0.876, 0.2956, 0.3954], ["Al", 0.3666, 0.3099, 0.3321], ["O", 0.6666, 0.1239, 0.7244], ["Nb", 0.9581, 0.4254, 0.5487], ["O", 0.2198, 0.9841, 0.6521], ["Nb", 0.2563, 0.6909, 0.5817], ["O", 0.8979, 0.745, 0.4561], ["Nb", 0.6356, 0.9676, 0.759], ["O", 0.9474, 0.8967, 0.6403], ["O", 0.7474, 0.2969, 0.3031], ["Nb", 0.055, 0.4827, 0.403], ["Al", 0.6999, 0.0831, 0.5516], ["O", 0.877, 0.1504, 0.2636], ["O", 0.0466, 0.4321, 0.3267], ["O", 0.852, 0.2019, 0.9079], ["O", 0.2996, 0.0873, 0.5463], ["Al", 0.2961, 0.2078, 0.5005], ["Nb", 0.5281, 0.3516, 0.6141], ["O", 0.5633, 0.1159, 0.5392], ["Al", 0.7464, 0.211, 0.4402], ["O", 0.932, 0.117, 0.3549], ["Nb", 0.1163, 0.9865, 0.5952], ["O", 0.537, 0.3658, 0.3562], ["O", 0.8115, 0.4922, 0.5181], ["O", 0.0472, 0.5711, 0.8935], ["O", 0.4863, 0.832, 0.7088], ["O", 0.4204, 0.6319, 0.5935], ["O", 0.1146, 0.0103, 0.7521], ["Nb", 0.5739, 0.7377, 0.548], ["O", 0.6394, 0.532, 0.4452], ["O", 0.4023, 0.24, 0.4497], ["O", 0.4375, 0.8469, 0.5543], ["O", 0.7386, 0.0359, 0.8176], ["O", 0.2903, 0.6949, 0.6544], ["O", 0.5632, 0.6448, 0.3386], ["O", 0.3424, 0.4198, 0.2952], ["O", 0.0411, 0.2324, 0.7512], ["O", 0.5172, 0.4049, 0.7082], ["O", 0.0598, 0.5845, 0.5874], ["O", 0.2771, 0.35, 0.524], ["Nb", 0.0616, 0.5225, 0.8238], ["Nb", 0.4394, 0.9709, 0.3811], ["O", 0.3949, 0.1107, 0.7409], ["O", 0.1186, 0.1452, 0.5934], ["O", 0.7653, 0.4121, 0.7111], ["Al", 0.7713, 0.6097, 0.4942], ["O", 0.5592, 0.223, 0.6445], ["Nb", 0.0695, 0.1525, 0.4085], ["Nb", 0.9657, 0.7537, 0.3811], ["Nb", 0.1364, 0.1609, 0.7882], ["O", 0.8942, 0.0054, 0.4541], ["Nb", 0.7409, 0.2355, 0.6609], ["O", 0.7794, 0.9505, 0.7202], ["Al", 0.1927, 0.3236, 0.5936], ["O", 0.7656, 0.6488, 0.2456], ["O", 0.3944, 0.4758, 0.4157], ["O", 0.3736, 0.1785, 0.2944], ["O", 0.0357, 0.7939, 0.3069], ["Nb", 0.2879, 0.4841, 0.4699], ["Nb", 0.9114, 0.2042, 0.8459], ["O", 0.2419, 0.5785, 0.5235], ["O", 0.4787, 0.6451, 0.4873], ["O", 0.4534, 0.8967, 0.7938], ["O", 0.2945, 0.3075, 0.7446], ["Al", 0.0738, 0.3683, 0.708], ["Nb", 0.2057, 0.0006, 0.2899], ["Nb", 0.8852, 0.2679, 0.3167], ["O", 0.6475, 0.7982, 0.4147], ["O", 0.5881, 0.7506, 0.7864], ["O", 0.31, 0.2105, 0.8258], ["Al", 0.6943, 0.5123, 0.6969], ["O", 0.2169, 0.8206, 0.7341], ["O", 0.0418, 0.9393, 0.3971], ["Nb", 0.2958, 0.7207, 0.7446], ["O", 0.7576, 0.8695, 0.3048], ["Nb", 0.3812, 0.9742, 0.5274], ["O", 0.8012, 0.2206, 0.5074], ["O", 0.6187, 0.3558, 0.8009], ["O", 0.6394, 0.7866, 0.6315], ["O", 0.2405, 0.9406, 0.2343], ["O", 0.5428, 0.3403, 0.5425], ["O", 0.0161, 0.1075, 0.8448], ["O", 0.2371, 0.5837, 0.418], ["O", 0.9305, 0.5631, 0.7987], ["O", 0.6826, 0.9304, 0.5225], ["Al", 0.5555, 0.3554, 0.4253], ["Al", 0.2339, 0.9791, 0.7199], ["Al", 0.6134, 0.8185, 0.347], ["O", 0.654, 0.0387, 0.4259], ["O", 0.2785, 0.9317, 0.3509], ["O", 0.2144, 0.2017, 0.3666], ["Al", 0.6801, 0.3152, 0.5239], ["O", 0.7008, 0.6873, 0.5369], ["O", 0.0881, 0.378, 0.8452], ["Al", 0.562, 0.6148, 0.4127], ["O", 0.6758, 0.5187, 0.6279], ["O", 0.9207, 0.3158, 0.6755], ["O", 0.3717, 0.9405, 0.4561], ["O", 0.0151, 0.8871, 0.5375], ["O", 0.4903, 0.8622, 0.3442], ["Al", 0.91, 0.0286, 0.2922], ["H", 0.524, 0.3503, 0.2286], ["H", 0.9783, 0.7476, 0.2764], ["H", 0.3913, 0.5123, 0.3071], ["H", 0.7226, 0.5508, 0.2401], ["H", 0.4345, 0.8811, 0.8312], ["H", 0.0899, 0.553, 0.9233], ["H", 0.5397, 0.6777, 0.7599], ["H", 0.6541, 0.736, 0.8043]]}, "definitions": "The barrier for holes is the channel's valence edge less the insulator's, and that for electrons is the insulator's conduction edge less the channel's. By our own rule, the glass's valence edge passes over one filled level for every 20 anions, which in oxides usually puts it 0.2 to 0.7 eV under the highest, and with nitrogen can put it further. Its conduction edge passes over up to as many empty levels that are spread over fewer than ten atoms.", "run_times": ["r²SCAN and HSE06 on the channel in our DFT code, 2 runs (3 to 12 atoms): 24 to 45 s each on 16 vCPUs (AMD EPYC, Intel Xeon).", "melt, quench and vibrations of the glass with PET-MAD, 6 runs (108 atoms): 1,263 to 2,820 s each on 4 vCPUs (AMD EPYC, Intel Xeon).", "r²SCAN relaxation of the glass in our DFT code, 6 runs (108 atoms): 169 to 514 s each on 16 vCPUs (AMD EPYC, Intel Xeon).", "levels of the glass in our DFT code, once with HSE06 and twice with dielectric-dependent PBE0, 6 runs (108 atoms): 266 to 486 s each on 16 vCPUs (AMD EPYC, Intel Xeon).", "melt and quench of the film with PET-MAD, 16 runs (138 atoms): 1,612 to 2,773 s each on 4 vCPUs (AMD EPYC).", "relaxation of the sheet on the film with PET-MAD and D3, 16 runs (174 atoms): 408 to 718 s each on 4 vCPUs (AMD EPYC).", "r²SCAN+rVV10 relaxation of the stack in our DFT code, 16 runs (174 atoms): 78 to 182 s each on 16 vCPUs (AMD EPYC)."]}